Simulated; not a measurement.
{"material": "amorphous Al₈₀B₂₀ oxide", "family": "silicate glasses and oxynitrides", "design": {"base": "Al", "second": "B", "second_percent": 20, "third": null, "third_percent": 0, "fourth": null, "fourth_percent": 0, "nitrogen": 0}, "nominal_atomic_percent": {"Al": 32.0, "B": 8.0, "O": 60.0}, "method": "One cell of this glass, which learned potentials quenched from the melt and DFT then relaxed. One cell's values scatter about the glass's. Springs kept the hot anions from pairing. So fast a quench leaves more disorder than a real glass has, and the composition may really crystallise or unmix. VASP then calculated the cells in r²SCAN+rVV10 at one k-point, without spin. A cell counts as relaxed if no force is over 0.15 eV/Å. A learned potential proposes how the ions follow a strain or a field, and directions in which it slides are pinned. That can leave one cell's modulus a fifth too high. The moduli are Voigt's averages, an upper bound. Neighbours are counted within 1.32 times the cation's usual distance to its three nearest anions, and their means are over the cations. The mean bond length averages each kind of bond's median. The formation energy is from the elements' crystals and molecules, whose runs had their own cutoff and k-meshes, with no correction. The electrons' responses are plain r²SCAN's. The spectrum is of independent electrons on a finer mesh, with the empty bands raised by HSE06's shift. Tauc's line is fitted where α is 30,000 to 200,000 per cm, and no gap is given where it ends well below the cells' lowest transitions. The index is at 633 nm, from ε∞ in a finite field, with that spectrum's dispersion.", "check_against_measurements": {"summary": "Against measurements on dense films and bulk glasses of oxides and oxynitrides, this method's mean error, and its root-mean-square error in a change, were: density 1% low and 5% (45 cases); Young's modulus 18% low and 21% (29 cases); index 1% high and 3% (34 cases); dielectric constant κ 3% low and 37% (76 cases); Tauc gap 13% low and 23% (31 cases, and 1 with no value). Over amorphous materials of all sorts, they were 1% high and 2% for 50 bond lengths, and 1% high and 13% for 53 coordination numbers. No formation energy or thermal conductivity was compared.", "properties": {"density": {"bar": "met", "least_change_taken_as_resolved": "12%"}, "Young's modulus": {"bar": "missed, with an error in a change of 21% (23% among films), against a bar of 11% and 64% for predicting no change", "least_change_taken_as_resolved": "26%"}, "refractive index": {"bar": "missed, with an error in a change of 4.1% among films, against a bar of 3.5% and 19% for predicting no change", "least_change_taken_as_resolved": "7%"}, "dielectric constant κ": {"bar": "missed, with an error in a change of 37% (45% among films), against a bar of 15% and 90% for predicting no change", "least_change_taken_as_resolved": "45%"}, "Tauc gap": {"bar": "missed, with an error in a change of 23%, against a bar of 9% and 39% for predicting no change", "least_change_taken_as_resolved": "26%"}, "mean bond length": {"bar": "missed, with an error in a change of 2.7% among films, against a bar of 2% and 22% for predicting no change", "least_change_taken_as_resolved": "4%"}, "mean coordination number": {"bar": "missed, with an error in a change of 13% (15% among films), against a bar of 10% and 69% for predicting no change", "least_change_taken_as_resolved": "17%"}}}, "atoms_in_the_cell": {"Al": 32, "B": 8, "O": 60}, "density_g_per_cm3": 3.08, "youngs_modulus_gpa": 159.215, "mean_coordination": 4.425, "mean_bond_length_angstrom": 1.757, "formation_energy_ev_per_atom": -3.073, "bulk_modulus_gpa": 108.875, "shear_modulus_gpa": 63.368, "failures": [], "structure_from_the_learned_potential": {"cubic_cell_side_angstrom": 10.095, "positions_angstrom": {"Al": [[1.062, 8.956, 6.015], [7.928, 0.913, 6.028], [6.072, 4.187, 9.113], [9.747, 4.545, 4.205], [1.809, 3.044, 3.29], [0.704, 3.304, 0.039], [3.155, 1.738, 6.325], [6.693, 3.223, 4.032], [0.77, 8.787, 3.09], [0.339, 2.788, 6.977], [10.024, 0.442, 8.225], [6.649, 5.315, 6.121], [4.503, 1.346, 9.564], [6.521, 8.205, 7.098], [0.797, 7.623, 0.709], [3.264, 5.794, 9.161], [8.482, 7.722, 5.134], [7.405, 5.968, 2.801], [4.035, 8.255, 0.631], [5.894, 2.341, 1.419], [2.326, 6.111, 3.036], [0.762, 7.469, 8.164], [7.116, 0.195, 9.123], [3.249, 3.782, 0.775], [9.32, 0.365, 1.04], [8.48, 3.469, 1.35], [8.589, 5.949, 9.857], [3.606, 7.054, 6.151], [6.313, 7.223, 10.029], [5.845, 2.391, 6.946], [6.454, 8.772, 2.734], [5.386, 9.682, 5.159]], "B": [[2.188, 0.52, 4.167], [9.858, 1.427, 3.938], [4.117, 4.697, 6.532], [3.527, 8.203, 3.442], [9.774, 5.468, 6.364], [4.856, 4.783, 2.646], [2.63, 0.111, 8.998], [7.586, 0.794, 3.153]], "O": [[0.899, 7.038, 2.396], [9.53, 6.141, 5.154], [9.409, 4.451, 0.14], [2.129, 0.219, 5.602], [3.492, 4.842, 2.33], [7.041, 1.048, 7.601], [9.559, 1.243, 6.638], [0.063, 2.733, 3.914], [7.418, 6.868, 6.407], [4.274, 3.373, 6.364], [3.553, 9.812, 9.984], [2.084, 4.438, 9.666], [2.494, 9.306, 3.469], [5.729, 8.42, 1.192], [7.333, 2.181, 2.648], [2.075, 7.756, 6.822], [1.83, 2.823, 6.232], [7.281, 9.285, 5.822], [4.889, 5.605, 5.779], [5.269, 2.589, 8.622], [0.077, 5.945, 7.521], [1.751, 3.043, 1.535], [9.584, 4.112, 6.104], [6.986, 5.833, 9.063], [4.18, 2.285, 0.939], [4.825, 8.653, 3.763], [6.73, 8.58, 8.78], [4.904, 8.301, 6.394], [6.903, 2.276, 5.446], [8.818, 0.155, 9.484], [5.649, 5.824, 2.608], [4.516, 4.698, 9.902], [9.545, 2.092, 1.125], [3.049, 7.103, 4.38], [7.677, 6.641, 1.142], [4.55, 7.127, 9.487], [9.67, 7.306, 9.6], [3.317, 5.518, 7.342], [2.826, 1.733, 3.928], [2.039, 7.168, 9.597], [8.702, 4.645, 2.71], [0.737, 0.563, 3.564], [7.53, 7.575, 3.623], [8.014, 9.97, 2.139], [0.411, 2.281, 8.678], [6.368, 0.261, 3.661], [0.446, 9.242, 1.393], [4.766, 0.971, 6.051], [10.055, 8.553, 4.666], [5.32, 3.49, 2.94], [6.63, 4.076, 7.338], [6.892, 3.543, 0.548], [6.1, 0.879, 0.279], [1.382, 9.776, 8.939], [7.206, 4.814, 4.539], [3.34, 7.59, 2.119], [3.191, 1.106, 8.231], [8.613, 0.916, 4.227], [9.939, 8.858, 7.301], [1.415, 4.742, 3.787]]}}, "structure_relaxed_by_dft": {"cubic_cell_side_angstrom": 10.098, "positions_angstrom": {"Al": [[1.064, 8.959, 6.022], [7.935, 0.913, 6.031], [6.071, 4.19, 9.119], [9.754, 4.541, 4.197], [1.819, 3.048, 3.285], [0.693, 3.304, 0.041], [3.163, 1.735, 6.336], [6.696, 3.225, 4.037], [0.769, 8.793, 3.093], [0.344, 2.789, 6.977], [10.025, 0.441, 8.226], [6.651, 5.325, 6.121], [4.509, 1.345, 9.565], [6.524, 8.208, 7.102], [0.795, 7.625, 0.717], [3.26, 5.798, 9.165], [8.484, 7.727, 5.129], [7.405, 5.974, 2.807], [4.027, 8.252, 0.627], [5.892, 2.333, 1.426], [2.329, 6.115, 3.04], [0.763, 7.471, 8.17], [7.122, 0.194, 9.129], [3.24, 3.782, 0.771], [9.327, 0.363, 1.039], [8.471, 3.463, 1.355], [8.587, 5.952, 9.861], [3.607, 7.062, 6.158], [6.314, 7.229, 10.036], [5.85, 2.39, 6.948], [6.455, 8.778, 2.733], [5.395, 9.686, 5.161]], "B": [[2.198, 0.522, 4.166], [9.866, 1.426, 3.945], [4.117, 4.698, 6.542], [3.535, 8.2, 3.445], [9.779, 5.471, 6.359], [4.857, 4.785, 2.644], [2.633, 0.113, 8.992], [7.592, 0.795, 3.156]], "O": [[0.9, 7.043, 2.404], [9.521, 6.138, 5.143], [9.398, 4.449, 0.141], [2.133, 0.221, 5.609], [3.486, 4.835, 2.332], [7.046, 1.045, 7.603], [9.566, 1.243, 6.64], [0.068, 2.736, 3.906], [7.427, 6.876, 6.406], [4.277, 3.372, 6.367], [3.567, 9.813, 9.975], [2.071, 4.452, 9.677], [2.499, 9.301, 3.474], [5.722, 8.421, 1.194], [7.338, 2.186, 2.651], [2.078, 7.764, 6.832], [1.835, 2.819, 6.229], [7.281, 9.29, 5.822], [4.894, 5.62, 5.799], [5.279, 2.586, 8.625], [0.078, 5.955, 7.515], [1.744, 3.038, 1.53], [9.59, 4.109, 6.099], [6.985, 5.837, 9.067], [4.179, 2.289, 0.931], [4.833, 8.655, 3.768], [6.738, 8.583, 8.785], [4.908, 8.308, 6.397], [6.912, 2.279, 5.451], [8.821, 0.155, 9.487], [5.652, 5.826, 2.595], [4.509, 4.695, 9.901], [9.541, 2.092, 1.123], [3.055, 7.097, 4.388], [7.678, 6.645, 1.146], [4.554, 7.127, 9.487], [9.675, 7.304, 9.607], [3.309, 5.52, 7.348], [2.836, 1.738, 3.915], [2.04, 7.175, 9.605], [8.702, 4.647, 2.708], [0.74, 0.556, 3.573], [7.528, 7.581, 3.623], [8.02, 9.969, 2.141], [0.412, 2.284, 8.68], [6.367, 0.263, 3.659], [0.448, 9.245, 1.394], [4.774, 0.973, 6.054], [10.057, 8.551, 4.673], [5.326, 3.49, 2.941], [6.623, 4.086, 7.339], [6.885, 3.542, 0.553], [6.109, 0.882, 0.282], [1.38, 9.792, 8.944], [7.185, 4.826, 4.532], [3.343, 7.582, 2.119], [3.199, 1.111, 8.227], [8.615, 0.917, 4.236], [9.942, 8.861, 7.308], [1.416, 4.743, 3.779]]}}, "run_times": ["melt and quench on the learned potential PET-MAD-S 1.6, 4 runs (100 atoms): 6,317 to 7,640 s each on 4 vCPUs (AMD EPYC).", "r²SCAN+rVV10 relaxation in VASP, 6 runs (100 atoms): 160 to 390 s each on 16 vCPUs (AMD EPYC, Intel Xeon).", "r²SCAN response to a field in VASP, 4 runs (100 atoms): 339 to 962 s each on 16 vCPUs (AMD EPYC, Intel Xeon).", "r²SCAN+rVV10 force constants in VASP, 4 runs (100 atoms): 320 to 646 s each on 16 vCPUs (AMD EPYC, Intel Xeon).", "r²SCAN+rVV10 elastic constants in VASP, 6 runs (100 atoms): 412 to 777 s each on 16 vCPUs (AMD EPYC, Intel Xeon).", "HSE06 levels in VASP, 4 runs (100 atoms): 80 to 112 s each on 16 vCPUs (AMD EPYC, Intel Xeon).", "r²SCAN optical spectrum in VASP, 4 runs (100 atoms): 233 to 402 s each on 16 vCPUs (AMD EPYC, Intel Xeon).", "melt and quench on the learned potential PET-MAD-S 1.6 (with VASP's single points, to correct its pressure), 2 runs (100 atoms): 4,988 to 5,080 s each on 4 vCPUs (Intel Xeon)."]}